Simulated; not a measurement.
{"formula": "Nb2CrB2", "space_group": "P4/mbm", "property": "surface energy and work function", "of": {"face": "(1 1 0)", "terminations": ["Nb, with 2 Cr at 0.58 Å beneath it as cut", "B, with Nb2B2 at 0.92 Å beneath it as cut"]}, "method": {"name": "r²SCAN on a slab", "program": "dft", "known_error": "In our r²SCAN tests on four faces of Fe and Ni, work functions were 0.25 to 1.0 eV too low, and Fe's mean surface energy matched measurement; other magnets' are untested."}, "notes": ["The slab was started in the crystal's magnetic order, and no other was tried at the face.", "The surface stress is rough: in our test on one face of a metal, it went from 0.8 to 1.9 N/m with the mesh and the thickness.", "The moments are sizes, for each element's outermost atoms, however deep those lie. Each is within a sphere whose radius is about 0.4 of its atom's shortest bond, so a change in that bond at the face changes the value by that alone.", "The cut breaks 22.1 Nb–B (2.39 to 2.41 Å), 18.4 Nb–Nb (3.04 to 3.08 Å), 14.7 Cr–B (2.41 Å) and 14.7 Nb–Cr (2.71 Å) bonds per nm², for the two new faces together.", "The slab's two sides differ, so its energy and stress are their means, and any pair of numbers is in the order of the terminations.", "The slab is bare and stoichiometric. A learned potential (PET-OMat) chose its cut and starting positions, from which r²SCAN relaxed it, with its middle held. A reconstruction may have been missed, and no other thickness was tried.", "The remaining notes are on the crystal's structure and ground state.", "r²SCAN puts the magnetic metals Cr, Fe and Co too low in energy beside many of their compounds, so one that has been made can seem unstable, most of all where that element is among its competing phases."], "caution": "The crystal's structure or ground state is in some doubt; see the notes after the results.", "values": {"mean_surface_energy_J_per_m2": 3.5, "work_function_eV": [4.24, 4.94], "mean_tensile_surface_stress_averaged_over_directions_N_per_m": 2.2, "outer_atoms_move_out_from_slab_middle_A": [{"Nb": -0.03}, {"B": -0.17}], "moment_within_spheres_of_topmost_atoms_μB": [{"Cr": 2.48}, {"Cr": 0.7}], "their_moment_within_spheres_in_the_crystal_μB": [{"Cr": 0.34}, {"Cr": 0.34}]}, "structure": {"cell": {"a": 5.936, "c": 3.24}, "sites": [["Nb", "4g", 0.181, 0.681, 0], ["Cr", "2b", 0, 0, 0.5], ["B", "4h", 0.39, 0.89, 0.5]], "relaxed_in": "r²SCAN", "starting_structure": "a calculated one from the Materials Project", "slab": {"atoms": 30, "thickness_A": 12.6, "surface_cell": {"a": 3.24, "b": 8.4, "gamma": 90.0}}}, "ground_state": {"method": "r²SCAN", "program": "dft", "energy_above_hull_meV_per_atom": 23, "magnetic_order": "ferromagnetic", "kind_of_order_is_decided_in_this_method": false}, "notes_on_the_results": {"notes": ["Another cut of this face gives 3.48 J/m², as the mean of its two sides.", "The remaining notes are on the crystal's structure and ground state.", "The magnetic order is undecided, since the lowest states are too close to rank with confidence. DFT often gives a metal weak moments that the real one lacks, so this one's may not be real."]}, "run_times": {"this_property": ["The learned potential PET-OMat, first guess at the structure, which DFT may not use (10 atoms): 10 s on 4 vCPUs (AMD EPYC).", "The learned potential PET-OMat, screening and relaxations of candidate slabs, 3 runs (at most 96 atoms): from 37 s (1 face) to 2.0 min (11 faces) on 16 vCPUs (AMD EPYC), summing to 3.6 min.", "r²SCAN relaxation in a fixed cell, 5 runs (spin-polarised, cell with vacuum): from 79 s (20 atoms, 84 k-points, 6 steps) to 2.4 min (40 atoms, 48 k-points, 7 steps) on 16 vCPUs (AMD EPYC), summing to 9.2 min.", "r²SCAN single point, 10 runs (spin-polarised): from 29 s (10 atoms, 1,870 k-points) to 2.8 min (60 atoms, 63 k-points, cell with vacuum) on 16 vCPUs (AMD EPYC), summing to 14 min.", "Together these used 7.1 vCPU-hours.", "These runs were for 5 cuts of its faces together."]}}